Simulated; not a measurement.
{"material": "Ta₃Au on β-Ga₂O₃(001)", "family": "contacts to zinc oxide and gallium oxide", "design": {"semiconductor": "beta-Ga2O3", "face": "(001)", "contact": "Ta3Au"}, "name": "Ta₃Au on β-Ga₂O₃(001)", "semiconductor": "beta-Ga2O3", "semiconductor_face": "(001)", "contact": "Ta3Au", "contact_structure": "relaxed from COD 1510309", "contact_space_group": "Pm-3n", "spin": "none, so any magnetic order is left out", "terminating_element": null, "segregated_element": null, "method": "Periodic cells of alternating semiconductor and contact, each with two interfaces and its own orientation of the contact, which takes the strain. The learned potential PET-MAD chose each cell's endings and arrangement. The DFT code then relaxed all but the semiconductor's middle in r²SCAN (PAW, 480 eV). A barrier joins r²SCAN's Fermi level to the bulk's HSE06 band edges through the electrostatic potential in that middle. It and the interface energy are means of the cell's two interfaces. The interface energy is against the bulk semiconductor and the strained contact, whose strain energy is the learned potential's, at the chemical potentials given, which are in the middle of any range that is left free, and against the pure element for any added atoms. That with no reservoir has each cell at the potentials that favour it least, of those that the two crystals allow. A relaxation has settled once its forces are under 0.12 eV/Å and the next step promises under 0.03 eV, or once they are under 0.35 eV/Å and two steps have gained under 0.03 eV.", "check_against_measurements": {"summary": "This method failed its comparison with measurements on such contacts. Against published electron barriers of 28 contacts on ZnO and β-Ga₂O₃, it was 0.57 eV off (root mean square), and 0.28 eV too low on average. The difference between two contacts was 0.75 eV off, which is worse than the 0.25 eV of predicting none, as it makes barriers vary with the metal far more than measured ones do. Compounds and interface energies are unchecked. That comparison came before the search was made to favour stoichiometric faces, and a rerun of most of its cases was still worse than predicting none. The calculated gaps of ZnO and β-Ga₂O₃ are only 2.50 and 4.19 eV, against a measured 3.35 (as quoted in Allen's thesis, University of Canterbury, 2008) and 4.88 (as quoted by Mock et al., Physical Review B 96, 245205, 2017), so hole barriers are probably too low. So these values are this method's, and aren't known to be a real contact's.", "properties": {}}, "notes": ["every interface is clean and at 0 K; the search lets the outer 3 to 4 Å of each crystal mix, which for a reactive metal can take up most or all of the contact, as that may be only 11 Å thick", "the search is short and can miss the lowest arrangement, and the barriers have no image lowering or band bending", "the k-mesh is shifted to leave out the zone's centre, so states at a band's very edge aren't sampled; a negative barrier means that the Fermi level lies in the band, and its size is rough", "in choosing the cells, any more or less O than a stoichiometric face has was priced at whichever end of the semiconductor's range of chemical potentials favours it least"], "caution": "Some of these results are doubtful; see the notes after them.", "electron_barrier_eV": 0.0, "hole_barrier_eV": 4.18, "hse06_band_gap_eV": 4.19, "interface_energy_J_per_m2": -1.11, "interface_energy_with_no_reservoir_J_per_m2": 0.76, "values_are": "means over the cells", "cells_without_a_result": 0, "barrier_standard_error_eV": 0.27, "barrier_standard_error_is": "from the 0.27 eV by which such a contact's cells usually scatter", "chemical_potentials_against_the_elements_eV": {"Ga": -2.61, "O": -1.74, "Ta": -0.04, "Au": -0.12}, "cells": [{"contact_face": "(110)", "contact_strains_percent": [4.0, -6.7], "area_angstrom2": 74.5, "formula": "Au12Ga64O106Ta37", "electron_barrier_eV": 0.0, "hole_barrier_eV": 4.18, "interface_energy_J_per_m2": -1.11, "rough_electron_barriers_at_the_semiconductors_upper_and_lower_faces_from_the_field_in_its_middle_eV": [-0.13, 0.14], "k_mesh": [4, 4, 1], "largest_force_eV_per_angstrom": 0.099, "relaxation_settled": true, "thickest_mixed_layer_angstrom": 0.8, "contact_atoms": 49, "contact_atoms_over_3.6_angstrom_from_the_semiconductors": 22, "structure_from_the_learned_potential": {"lattice_angstrom": [[4.557, 6.128, 0.0], [-7.596, 6.128, 0.0], [1.699, -1.384, 35.554]], "species": ["Ta", "Ta", "Ta", "Ta", "Au", "Au", "Au", "Au", "Ta", "Ta", "O", "O", "Ta", "Ta", "Ta", "Ta", "Ta", "O", "O", "O", "O", "O", "O", "O", "Ga", "O", "Ga", "Ga", "Ga", "O", "O", "O", "Ga", "Ga", "Ga", "Ga", "O", "O", "O", "O", "O", "O", "O", "O", "Ga", "Ga", "Ga", "Ga", "O", "O", "O", "O", "Ga", "Ga", "Ga", "Ga", "O", "O", "O", "O", "O", "O", "O", "O", "Ga", "Ga", "Ga", "Ga", "O", "O", "O", "O", "Ga", "Ga", "Ga", "Ga", "O", "O", "O", "O", "O", "O", "O", "O", "Ga", "Ga", "Ga", "Ga", "O", "O", "O", "O", "Ga", "Ga", "Ga", "Ga", "O", "O", "O", "O", "O", "O", "O", "O", "Ga", "Ga", "Ga", "Ga", "O", "O", "O", "O", "Ga", "Ga", "Ga", "Ga", "O", "O", "O", "O", "O", "O", "O", "O", "Ga", "Ga", "Ga", "Ga", "O", "O", "O", "O", "Ga", "Ga", "Ga", "Ga", "O", "O", "O", "O", "O", "O", "O", "O", "Ga", "Ga", "Ga", "Ga", "O", "O", "O", "O", "Ga", "Ga", "Ga", "Ga", "O", "O", "O", "O", "O", "O", "O", "O", "Ga", "Ga", "Ga", "Ga", "O", "O", "Ga", "O", "Ga", "Ga", "Ga", "O", "O", "O", "O", "O", "O", "O", "O", "O", "Ta", "Ta", "O", "Ta", "Ta", "Ta", "Ta", "Au", "Au", "Au", "Au", "Ta", "Ta", "Ta", "Ta", "Ta", "Ta", "Ta", "Ta", "Ta", "Ta", "Ta", "Ta", "Au", "Au", "Au", "Au", "Ta", "Ta", "Ta", "Ta", "Ta", "Ta", "Ta", "Ta"], "cartesian_positions_angstrom": [[1.713, 4.915, -15.175], [-5.218, 7.728, -15.058], [-1.343, 4.741, -15.025], [-2.205, 7.744, -15.0], [-3.369, 10.203, -14.509], [-3.887, 5.493, -14.152], [-0.171, 2.389, -14.211], [0.369, 7.064, -14.067], [-1.041, 9.431, -13.179], [-2.604, 3.151, -13.122], [2.167, 4.716, -13.119], [-5.41, 7.858, -12.953], [3.006, 6.502, -12.861], [-6.405, 6.116, -12.82], [0.304, 4.549, -12.544], [-1.679, 6.168, -12.467], [-3.566, 8.001, -12.384], [-4.217, 3.455, -11.798], [-2.652, 9.688, -11.776], [-1.583, 4.1, -11.597], [-3.05, 6.585, -10.904], [3.024, 6.312, -10.907], [-0.145, 6.171, -10.83], [-6.12, 6.18, -10.848], [1.434, 3.444, -10.412], [-4.555, 8.494, -10.188], [0.094, 9.374, -9.994], [-1.469, 3.254, -9.942], [-2.963, 9.442, -9.936], [0.044, 2.28, -9.816], [1.586, 8.355, -9.78], [-1.443, 8.447, -9.717], [1.488, 6.464, -9.607], [-0.014, 0.432, -9.568], [-4.608, 6.586, -9.559], [-1.49, 6.57, -9.408], [-4.501, 4.725, -8.911], [1.532, 4.674, -8.867], [-3.027, 10.861, -8.84], [-1.558, 4.696, -8.795], [-3.058, 6.778, -8.183], [-6.041, 6.738, -8.175], [3.053, 6.718, -8.166], [0.009, 6.72, -8.123], [3.015, 4.869, -7.427], [0.012, 4.842, -7.39], [-3.032, 4.857, -7.39], [-6.077, 4.888, -7.373], [-4.543, 9.06, -7.256], [-3.042, 2.936, -7.14], [-0.02, 2.935, -7.141], [-1.512, 9.091, -7.126], [-6.074, 8.098, -6.839], [-1.526, 1.911, -6.813], [0.001, 8.071, -6.792], [-3.037, 8.091, -6.799], [-3.05, 11.342, -6.277], [-4.549, 5.228, -6.28], [1.523, 5.202, -6.272], [-1.519, 5.24, -6.267], [-0.003, 7.601, -5.044], [-1.523, 1.469, -5.051], [-3.042, 7.612, -5.056], [-6.069, 7.625, -5.076], [-3.038, 10.878, -4.484], [-4.557, 4.751, -4.484], [1.519, 4.751, -4.484], [-1.519, 4.751, -4.484], [0.0, 3.757, -4.196], [-4.557, 9.885, -4.196], [-3.038, 3.757, -4.196], [-1.519, 9.885, -4.196], [0.0, 1.848, -3.866], [-4.557, 7.976, -3.866], [1.519, 7.976, -3.866], [-1.519, 7.976, -3.866], [-3.038, 12.213, -3.178], [-4.557, 6.085, -3.178], [1.519, 6.085, -3.178], [-1.519, 6.085, -3.178], [0.0, 8.141, -2.462], [-1.519, 2.013, -2.462], [-3.038, 8.141, -2.462], [-6.076, 8.141, -2.462], [0.0, 6.251, -1.775], [3.038, 6.251, -1.775], [-3.038, 6.251, -1.775], [-6.076, 6.251, -1.775], [0.0, 4.341, -1.445], [3.038, 4.341, -1.445], [-3.038, 4.341, -1.445], [-1.519, 10.469, -1.445], [0.0, 9.476, -1.156], [-1.519, 3.348, -1.156], [-3.038, 9.476, -1.156], [1.519, 3.348, -1.156], [0.0, 0.476, -0.616], [-4.557, 6.604, -0.616], [1.519, 6.604, -0.616], [-1.519, 6.604, -0.616], [0.0, 9.008, 0.616], [-1.519, 2.88, 0.616], [-3.038, 9.008, 0.616], [1.519, 2.88, 0.616], [0.0, 0.008, 1.156], [-4.557, 6.136, 1.156], [1.519, 6.136, 1.156], [-1.519, 6.136, 1.156], [0.0, 5.143, 1.445], [3.038, 5.143, 1.445], [-3.038, 5.143, 1.445], [-6.076, 5.143, 1.445], [0.0, 3.233, 1.775], [-4.557, 9.361, 1.775], [-3.038, 3.233, 1.775], [-1.519, 9.361, 1.775], [0.0, 1.343, 2.462], [-4.557, 7.471, 2.462], [1.519, 7.471, 2.462], [-1.519, 7.471, 2.462], [0.0, 9.527, 3.178], [-1.519, 3.399, 3.178], [-3.038, 9.527, 3.178], [1.519, 3.399, 3.178], [0.0, 7.636, 3.866], [-1.519, 1.509, 3.866], [-3.038, 7.636, 3.866], [-6.076, 7.636, 3.866], [0.0, 5.727, 4.196], [3.038, 5.727, 4.196], [-3.038, 5.727, 4.196], [-6.076, 5.727, 4.196], [-4.557, 4.734, 4.484], [-1.519, 4.734, 4.484], [-3.038, 10.861, 4.484], [1.519, 4.734, 4.484], [-0.002, 1.833, 5.106], [-4.563, 8.025, 5.045], [1.531, 7.992, 5.062], [-1.524, 8.029, 5.045], [-4.557, 4.235, 6.248], [-1.497, 4.25, 6.284], [-3.053, 10.464, 6.309], [1.512, 4.292, 6.296], [-4.55, 7.538, 6.779], [1.522, 7.536, 6.813], [-1.523, 7.574, 6.798], [-0.013, 1.351, 6.858], [-3.03, 6.532, 7.084], [-0.01, 6.564, 7.132], [-6.052, 6.544, 7.241], [3.01, 6.555, 7.335], [-3.043, 4.624, 7.348], [-0.002, 4.666, 7.401], [-1.497, 10.732, 7.389], [3.023, 4.626, 7.447], [-4.606, 8.866, 8.124], [-2.992, 2.757, 8.132], [-1.538, 8.907, 8.131], [-0.044, 2.674, 8.274], [-4.525, 4.778, 8.76], [-1.487, 4.859, 8.861], [1.439, 4.69, 8.887], [-3.122, 10.946, 8.967], [1.563, 2.805, 9.481], [-1.518, 3.051, 9.494], [0.085, 9.052, 9.556], [-3.003, 9.128, 9.585], [-3.139, 7.261, 9.655], [-0.013, 7.166, 9.777], [-4.63, 6.24, 9.849], [-6.241, 7.099, 10.007], [-1.612, 6.313, 9.998], [1.266, 5.929, 10.222], [4.445, 6.018, 10.399], [2.809, 6.81, 10.64], [-2.924, 3.153, 10.722], [-1.4, 9.41, 10.736], [-4.645, 9.32, 10.809], [-0.404, 2.772, 11.148], [-4.404, 5.527, 11.525], [0.411, 5.168, 11.629], [-1.97, 6.267, 11.782], [-3.003, 11.17, 12.038], [-2.075, 2.074, 12.284], [-1.226, 10.586, 12.379], [0.639, 7.744, 12.644], [-4.359, 9.354, 12.83], [0.42, 3.526, 12.881], [-3.502, 6.567, 13.082], [-0.551, 6.239, 13.148], [-5.987, 7.251, 13.939], [-2.214, 4.133, 14.079], [-1.855, 8.679, 14.136], [2.109, 5.609, 14.13], [0.719, 7.972, 14.865], [-3.048, 11.077, 14.814], [-0.804, 1.911, 14.898], [-4.629, 4.94, 14.97], [1.794, 3.315, 15.822], [-1.945, 6.455, 15.827], [-3.93, 7.901, 15.866], [-0.04, 4.916, 15.813], [2.612, 6.488, 16.772], [-1.17, 9.52, 16.822], [-6.577, 6.412, 16.73], [-2.75, 3.327, 16.798], [-3.686, 10.236, 17.57], [0.123, 7.211, 17.74], [-0.273, 2.599, 17.754], [-4.048, 5.678, 17.659], [1.442, 4.889, 18.621], [-2.437, 7.896, 18.565], [-5.353, 7.968, 18.63], [-1.566, 4.912, 18.624], [4.038, 6.354, 19.448], [0.397, 9.599, 19.477], [-1.545, 11.113, 19.529], [2.184, 7.93, 19.706]]}, "structure_relaxed_in_r2scan": {"lattice_angstrom": [[4.557, 6.128, 0.0], [-7.596, 6.128, 0.0], [1.661, -1.337, 35.617]], "species": ["Ta", "Ta", "Ta", "Ta", "Au", "Au", "Au", "Au", "Ta", "Ta", "O", "O", "Ta", "Ta", "Ta", "Ta", "Ta", "O", "O", "O", "O", "O", "O", "O", "Ga", "O", "Ga", "Ga", "Ga", "O", "O", "O", "Ga", "Ga", "Ga", "Ga", "O", "O", "O", "O", "O", "O", "O", "O", "Ga", "Ga", "Ga", "Ga", "O", "O", "O", "O", "Ga", "Ga", "Ga", "Ga", "O", "O", "O", "O", "O", "O", "O", "O", "Ga", "Ga", "Ga", "Ga", "O", "O", "O", "O", "Ga", "Ga", "Ga", "Ga", "O", "O", "O", "O", "O", "O", "O", "O", "Ga", "Ga", "Ga", "Ga", "O", "O", "O", "O", "Ga", "Ga", "Ga", "Ga", "O", "O", "O", "O", "O", "O", "O", "O", "Ga", "Ga", "Ga", "Ga", "O", "O", "O", "O", "Ga", "Ga", "Ga", "Ga", "O", "O", "O", "O", "O", "O", "O", "O", "Ga", "Ga", "Ga", "Ga", "O", "O", "O", "O", "Ga", "Ga", "Ga", "Ga", "O", "O", "O", "O", "O", "O", "O", "O", "Ga", "Ga", "Ga", "Ga", "O", "O", "O", "O", "Ga", "Ga", "Ga", "Ga", "O", "O", "O", "O", "O", "O", "O", "O", "Ga", "Ga", "Ga", "Ga", "O", "O", "Ga", "O", "Ga", "Ga", "Ga", "O", "O", "O", "O", "O", "O", "O", "O", "O", "Ta", "Ta", "O", "Ta", "Ta", "Ta", "Ta", "Au", "Au", "Au", "Au", "Ta", "Ta", "Ta", "Ta", "Ta", "Ta", "Ta", "Ta", "Ta", "Ta", "Ta", "Ta", "Au", "Au", "Au", "Au", "Ta", "Ta", "Ta", "Ta", "Ta", "Ta", "Ta", "Ta"], "cartesian_positions_angstrom": [[1.765, 4.92, -15.301], [-5.17, 7.661, -15.137], [-1.299, 4.673, -15.064], [-2.096, 7.758, -15.0], [-3.314, 10.248, -14.532], [-3.768, 5.5, -14.066], [-0.206, 2.118, -14.335], [0.443, 7.007, -14.083], [-1.0, 9.494, -13.238], [-2.586, 3.069, -13.154], [2.139, 4.646, -13.201], [-5.334, 7.847, -13.014], [3.013, 6.386, -12.838], [-6.364, 6.084, -12.844], [0.294, 4.17, -12.782], [-1.475, 6.036, -12.413], [-3.484, 7.886, -12.459], [-4.172, 3.363, -11.801], [-2.581, 9.543, -11.754], [-1.507, 3.992, -11.603], [-2.983, 6.557, -10.834], [2.994, 6.289, -10.863], [-0.219, 6.337, -10.698], [-6.12, 6.166, -10.85], [1.46, 3.462, -10.41], [-4.565, 8.478, -10.111], [0.083, 9.373, -10.012], [-1.471, 3.25, -9.904], [-2.988, 9.441, -9.951], [0.054, 2.289, -9.79], [1.579, 8.372, -9.683], [-1.458, 8.528, -9.553], [1.425, 6.477, -9.648], [-0.023, 0.437, -9.579], [-4.596, 6.575, -9.609], [-1.538, 6.632, -9.364], [-4.501, 4.729, -8.888], [1.504, 4.707, -8.836], [-3.04, 10.865, -8.826], [-1.559, 4.698, -8.756], [-3.062, 6.78, -8.105], [-6.032, 6.745, -8.164], [3.073, 6.735, -8.126], [-0.018, 6.736, -8.049], [3.011, 4.901, -7.433], [0.01, 4.868, -7.394], [-3.036, 4.877, -7.388], [-6.075, 4.906, -7.394], [-4.551, 9.091, -7.183], [-3.041, 2.963, -7.053], [-0.015, 2.955, -7.087], [-1.516, 9.131, -7.007], [-6.075, 8.099, -6.852], [-1.526, 1.929, -6.811], [-0.003, 8.094, -6.779], [-3.039, 8.118, -6.785], [-3.045, 11.358, -6.258], [-4.554, 5.242, -6.257], [1.524, 5.22, -6.246], [-1.522, 5.242, -6.238], [-0.002, 7.616, -5.011], [-1.521, 1.49, -5.025], [-3.044, 7.626, -5.024], [-6.07, 7.644, -5.056], [-3.038, 10.878, -4.484], [-4.557, 4.751, -4.484], [1.519, 4.751, -4.484], [-1.519, 4.751, -4.484], [0.0, 3.757, -4.196], [-4.557, 9.885, -4.196], [-3.038, 3.757, -4.196], [-1.519, 9.885, -4.196], [0.0, 1.848, -3.866], [-4.557, 7.976, -3.866], [1.519, 7.976, -3.866], [-1.519, 7.976, -3.866], [-3.038, 12.213, -3.178], [-4.557, 6.085, -3.178], [1.519, 6.085, -3.178], [-1.519, 6.085, -3.178], [0.0, 8.141, -2.462], [-1.519, 2.013, -2.462], [-3.038, 8.141, -2.462], [-6.076, 8.141, -2.462], [0.0, 6.251, -1.775], [3.038, 6.251, -1.775], [-3.038, 6.251, -1.775], [-6.076, 6.251, -1.775], [0.0, 4.341, -1.445], [3.038, 4.341, -1.445], [-3.038, 4.341, -1.445], [-1.519, 10.469, -1.445], [0.0, 9.476, -1.156], [-1.519, 3.348, -1.156], [-3.038, 9.476, -1.156], [1.519, 3.348, -1.156], [0.0, 0.476, -0.616], [-4.557, 6.604, -0.616], [1.519, 6.604, -0.616], [-1.519, 6.604, -0.616], [0.0, 9.008, 0.616], [-1.519, 2.88, 0.616], [-3.038, 9.008, 0.616], [1.519, 2.88, 0.616], [0.0, 0.008, 1.156], [-4.557, 6.136, 1.156], [1.519, 6.136, 1.156], [-1.519, 6.136, 1.156], [0.0, 5.143, 1.445], [3.038, 5.143, 1.445], [-3.038, 5.143, 1.445], [-6.076, 5.143, 1.445], [0.0, 3.233, 1.775], [-4.557, 9.361, 1.775], [-3.038, 3.233, 1.775], [-1.519, 9.361, 1.775], [0.0, 1.343, 2.462], [-4.557, 7.471, 2.462], [1.519, 7.471, 2.462], [-1.519, 7.471, 2.462], [0.0, 9.527, 3.178], [-1.519, 3.399, 3.178], [-3.038, 9.527, 3.178], [1.519, 3.399, 3.178], [0.0, 7.636, 3.866], [-1.519, 1.509, 3.866], [-3.038, 7.636, 3.866], [-6.076, 7.636, 3.866], [0.0, 5.727, 4.196], [3.038, 5.727, 4.196], [-3.038, 5.727, 4.196], [-6.076, 5.727, 4.196], [-4.557, 4.734, 4.484], [-1.519, 4.734, 4.484], [-3.038, 10.861, 4.484], [1.519, 4.734, 4.484], [-0.004, 1.828, 5.07], [-4.564, 8.006, 5.018], [1.528, 7.974, 5.033], [-1.522, 8.007, 5.019], [-4.558, 4.227, 6.227], [-1.497, 4.239, 6.258], [-3.058, 10.43, 6.273], [1.508, 4.284, 6.273], [-4.553, 7.529, 6.779], [1.511, 7.524, 6.809], [-1.527, 7.562, 6.8], [-0.013, 1.357, 6.85], [-3.033, 6.517, 7.009], [-0.015, 6.539, 7.063], [-6.064, 6.524, 7.138], [3.012, 6.534, 7.241], [-3.04, 4.609, 7.357], [-0.002, 4.644, 7.415], [-1.508, 10.721, 7.393], [3.025, 4.602, 7.447], [-4.635, 8.852, 8.088], [-2.989, 2.744, 8.091], [-1.531, 8.902, 8.088], [-0.039, 2.678, 8.228], [-4.519, 4.795, 8.721], [-1.496, 4.837, 8.818], [1.444, 4.7, 8.861], [-3.105, 10.936, 8.875], [1.562, 2.811, 9.508], [-1.509, 3.004, 9.498], [0.089, 9.058, 9.576], [-2.981, 9.131, 9.607], [-3.1, 7.251, 9.585], [-0.017, 7.164, 9.721], [-4.591, 6.243, 9.854], [-6.222, 7.074, 9.917], [-1.59, 6.277, 10.001], [1.297, 5.966, 10.209], [4.452, 6.012, 10.338], [2.849, 6.897, 10.456], [-2.927, 3.15, 10.683], [-1.399, 9.48, 10.676], [-4.604, 9.324, 10.749], [-0.335, 2.79, 11.087], [-4.367, 5.542, 11.514], [0.444, 5.174, 11.592], [-1.952, 6.302, 11.77], [-3.04, 11.147, 11.931], [-2.018, 2.114, 12.299], [-1.222, 10.65, 12.404], [0.739, 7.666, 12.658], [-4.306, 9.426, 12.811], [0.447, 3.53, 12.864], [-3.493, 6.585, 13.076], [-0.529, 6.226, 13.136], [-5.989, 7.245, 13.919], [-2.193, 4.165, 14.063], [-1.856, 8.694, 14.086], [2.097, 5.627, 14.193], [0.733, 8.012, 14.83], [-3.008, 11.14, 14.785], [-0.778, 1.939, 14.93], [-4.609, 4.926, 14.972], [1.805, 3.334, 15.707], [-1.914, 6.476, 15.804], [-3.921, 7.877, 15.915], [-0.079, 4.868, 15.889], [2.623, 6.524, 16.84], [-1.167, 9.483, 16.801], [-6.582, 6.427, 16.731], [-2.729, 3.3, 16.813], [-3.682, 10.237, 17.502], [0.106, 7.183, 17.749], [-0.206, 2.631, 17.764], [-4.036, 5.646, 17.646], [1.474, 4.884, 18.654], [-2.442, 7.888, 18.582], [-5.308, 7.981, 18.617], [-1.563, 4.908, 18.719], [4.007, 6.342, 19.382], [0.473, 9.629, 19.542], [-1.569, 11.054, 19.392], [2.237, 7.974, 19.788]]}}], "notes_on_the_results": {"notes": ["in cell 1 one or more of the contact's atoms have at least four O neighbours, as in their oxide, which the mixed layer's thickness can miss; the barrier is that of this reacted interface", "in cell 1 the two interfaces together hold much more O than the semiconductor's formula gives, as the search could add and remove atoms; a real contact with less O to draw on could have another barrier", "at electron barriers under 0.31 eV the Fermi level is inside r²SCAN's own conduction band, whose electrons may hold the barrier up", "a negative interface energy may mean that the two crystals gain by reacting, or may come from where a free chemical potential was put in its range. The barrier is that of the arrangements found, and another search could give a different one", "the search could add or remove atoms at the chemical potentials given, as if from a reservoir, and the interface energy includes what that gained; had the two crystals been their only source, with pure elements left over, the same cells would give 0.76 J/m², or less if those elements reacted in turn", "the valence edge is the highest level on the k-mesh, without spin–orbit coupling, so the gap and the hole barrier may be a little over this method's converged values"]}, "run_times": ["structure search with the learned potential PET-MAD (219 atoms): 900 s on 16 vCPUs (Intel Xeon).", "r²SCAN relaxation (219 atoms): 505 s on 16 vCPUs (Intel Xeon).", "r²SCAN single point (219 atoms): 1,234 s on 60 vCPUs (AMD EPYC)."]}